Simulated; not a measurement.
{"formula": "TlNd(SeO4)2", "space_group": "C2/m", "property": "relaxed structure and formation energy", "method": {"name": "r²SCAN", "program": "our DFT code", "known_error": "On compounds of trivalent lanthanides with 4f in the core in our tests, it missed measured volumes by 1.5% and five formation enthalpies by 0.1 eV per atom on average. Its competing phases and elements may have used any of our builds. Put on one zero, their energies agreed within 0.13 meV per atom in nine of ten, but about one magnetic run in fifty ended in another state."}, "notes": ["A learned potential took the relaxation's first steps, and DFT finished it. No distortion of lower symmetry was looked for, except any that an order of spins or orbitals brings, so the crystal may be unstable against one.", "The values with spin–orbit coupling rest on a further run, with no atom moved. All the others leave it out. In our tests on six compounds, our DFT code and VASP differed by 0.01 eV per atom on average in the coupling's effect on the formation energy.", "The hull is built from a list of measured and predicted phases of these elements, in the same method. Most of those were relaxed by a learned potential and then loosely by DFT, which in a few left the potential's cell as it was.", "A label such as O1 counts that element's sites, in the structure's order.", "Our list of phases has no other structure of this formula, so none was compared.", "Nd is calculated as trivalent, with its 4f electrons held in the core, so their moment and levels are left out. Its PAW file is pslibrary's, regenerated with an added f projector that was set by agreement with VASP.", "Holding 4f in the core leaves false steps in formation energy from one lanthanide to the next. In our tests against measurement, and relative to La₂O₃, the sesquioxides in plain r²SCAN are bound too weakly by 0.4 eV for each Pr, 0.25 for Nd and 0.1 for Sm, and too strongly by up to 0.1 for Tb to Er and 0.2 for Tm. Gd's and Lu's, with 4f in the valence, are 0.15 and 0.2 too weak on that scale. The steps are smaller in alloys. The energy above the hull mostly cancels these steps. A frozen 4f shell overstates the lanthanides' contraction. In our r²SCAN tests against measured cells, insulators' volumes were typically 2% too large with Pr or Nd and 1 to 2% too small with Dy to Tm, against 0.5% too large with Y, La or Lu.", "The gap in r²SCAN is usually too narrow, but the 4f levels that are left out, above all Pr's and Tb's, can really lie inside a wide gap, and make the real one narrower still.", "Its values with spin–orbit coupling are our DFT code's without it, plus the changes that VASP finds in r²SCAN, since our DFT code can't add it with our PAW files that hold 4f electrons in the core."], "values": {"formation_energy_eV_per_atom": -1.453, "energy_above_hull_meV_per_atom": 1, "band_gap_eV": 4.43, "gap_is_direct": false, "least_direct_gap_eV": 4.7, "density_g_per_cm3": 4.63, "volume_Å3_per_atom": 18.96, "magnetic_order_without_4f_moments": "none", "formation_energy_with_spin_orbit_eV_per_atom": -1.435, "band_gap_with_spin_orbit_eV": 4.4, "least_direct_gap_with_spin_orbit_eV": 4.66, "dimensions_of_bonding": 3, "is_polar": false, "nearest_neighbours_Å": {"Se–O": 1.61, "Nd–O": 2.33, "Tl–O": 2.94}, "neighbours": {"Tl": "10 O (2 at 2.94, 4 at 3.00 and 4 at 3.52 Å)", "Nd": "6 O (2 at 2.33 and 4 at 2.38 Å) [NdO₆ octahedron, angles 84 to 96°]", "Se": "4 O (1 at 1.61, 1 at 1.65 and 2 at 1.66 Å) [SeO₄ tetrahedron, angles 106 to 114°]", "O1": "1 Se at 1.65 Å and 1 Nd at 2.33 Å", "O2": "1 Se at 1.61 Å and 3 Tl (1 at 2.94 and 2 at 3.52 Å)", "O3": "1 Se at 1.66 Å, 1 Nd at 2.38 Å and 1 Tl at 3.00 Å"}, "shortest_distances_of_other_pairs_Å": {"Tl–Se": 3.89}, "lowest_mixture_of_other_formulas": [{"formula": "Nd2(SeO4)3", "space_group": "R-3c", "share_of_atoms": 0.354, "formation_energy_eV_per_atom": -1.676, "structure_is_by_analogy": true}, {"formula": "Nd2(SeO3)3", "space_group": "Pnma", "share_of_atoms": 0.292, "formation_energy_eV_per_atom": -2.003, "structure_is_from": "the Materials Project"}, {"formula": "TlSeO4", "space_group": "R-3", "share_of_atoms": 0.25, "formation_energy_eV_per_atom": -0.776, "structure_is_by_analogy": true}, {"formula": "Tl2O3", "space_group": "Ia-3", "share_of_atoms": 0.104, "formation_energy_eV_per_atom": -0.783, "structure_is_from": "the Materials Project"}], "energy_above_that_mixture_meV_per_atom": 1}, "structure": {"cell": {"a": 9.051, "b": 5.863, "c": 8.584, "beta": 92.77}, "sites": [["Tl", "2a", 0, 0, 0], ["Nd", "2c", 0, 0, 0.5], ["Se", "4i", 0.3739, 0, 0.7264], ["O", "4i", 0.25, 0, 0.5787], ["O", "4i", 0.3046, 0, 0.8962], ["O", "8j", 0.0219, 0.2712, 0.2967]], "relaxed_in": "r²SCAN", "before_relaxation": {"source": "a calculated one from the Alexandria database", "space_group": "C2/m", "cell": {"a": 9.367, "b": 5.928, "c": 8.68, "beta": 91.29}, "sites": [["Tl", "2a", 0, 0, 0], ["Nd", "2c", 0, 0, 0.5], ["Se", "4i", 0.3623, 0, 0.7261], ["O", "4i", 0.2377, 0, 0.5842], ["O", "4i", 0.2972, 0, 0.9002], ["O", "8j", 0.0352, 0.2701, 0.301]]}}, "notes_on_the_results": {"notes": ["Through its 10 O, Tl shares edges with 6 Tl, 2 Nd and 4 Se, and corners with 2 Se. Through its 6 O, Nd shares edges with 2 Tl, and corners with 6 Se. Through its 4 O, Se shares edges with 2 Tl, and corners with 1 Tl and 3 Nd.", "The formation energy is relative to hcp Tl, double hcp Nd, trigonal Se and O₂ molecules.", "No moments survive from a start with parallel spins.", "The band gap is indirect, from the zone-boundary point k = (0.5, 0.5, −0.5) to the zone-boundary point k = (1, 0, −0.5). The least direct gap lies at the zone-boundary point k = (1, 0, −0.5). Here k is in the reciprocal axes of the conventional cell.", "In VASP's r²SCAN, the gap with spin–orbit coupling is 4.39 eV, against 4.43 eV without it."]}, "run_times": {"relaxation_and_ground_state": ["The learned potential PET-OMat, first guess at the structure, which DFT may not use (12 atoms): 12 s on 4 vCPUs (AMD EPYC).", "Our DFT code, r²SCAN single point (12 atoms, 48 k-points, spin-polarised): 28 s on 4 vCPUs (Intel Xeon).", "Our DFT code, r²SCAN relaxation, 2 runs (12 atoms): 8 s (180 k-points, 2 steps) and 14 s (48 k-points, 10 steps) on 16 vCPUs (Intel Xeon).", "Our DFT code, r²SCAN single point with band energies (12 atoms, 48 k-points, bands at 79 k-points): 10 s on 16 vCPUs (Intel Xeon).", "Our DFT code, r²SCAN single point with band energies (12 atoms, 48 k-points, bands at 17 k-points): 13 s on 4 vCPUs (Intel Xeon)."]}}